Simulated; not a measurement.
{"formula": "Pr2NiZrO6", "space_group": "P2_1/c", "property": "infrared spectrum", "method": {"name": "r²SCAN+U (U = 2.4 eV on Ni), from the harmonic vibrations at Γ and the Born charges, with those charges from Berry phases, and with the electronic permittivity in HSE06", "program": "our DFT code", "known_error": "In our tests of r²SCAN on 200 measured infrared and Raman lines of 41 crystals, half of the frequencies were within 1.6% and nine in ten within 7%, soft ones worst, but no intensity was compared with a measurement; none of those tests used our PAW files with 4f in the core or was on a magnet."}, "notes": ["By symmetry, the optical modes are 12Ag + 12Bg, seen in Raman spectra alone; and 17Au + 16Bu, seen in infrared spectra alone.", "Only a few kinds of bond are examined in naming a mode's motion, so it may also stretch others.", "The lines are at their harmonic, transverse frequencies. Stability away from Γ wasn't calculated. Intensities are areas, averaged over directions and for a mole of the formula as it's written. A relative one has the largest as 100, and is null where symmetry forbids the line. Brackets give the direction of the field that is absorbed. Only the main shares of the kinetic energy are given.", "The remaining notes are on the crystal's structure and ground state.", "Pr is calculated as trivalent, with its 4f electrons held in the core, so their moment and levels are left out. Its PAW file is pslibrary's, regenerated with an added f projector that was set by agreement with VASP.", "Pr's filled 4f level can really lie above the anions' bands, and narrow the gap greatly.", "In our tests on oxides of divalent Mn or Ni, the gap in r²SCAN with a U was mostly too narrow, by up to 1.8 eV.", "r²SCAN+U can choose the wrong magnetic order, or give one to a crystal that really has none."], "caution": "Some of these results are doubtful; see the notes after them.", "values": {"infrared_active_lines": 33, "strongest_line_cm-1": 365, "its_intensity_km_per_mol": 1307, "total_intensity_km_per_mol": 9490, "highest_polar_longitudinal_frequency_cm-1": 651, "lines": [{"frequency_cm-1": 84, "symmetry": "Au (∥ b)", "relative_intensity": 0, "raman_active": false, "kinetic_energy": "Pr 70%, Zr 16%"}, {"frequency_cm-1": 101, "symmetry": "Au (∥ b)", "relative_intensity": 0, "raman_active": false, "kinetic_energy": "Pr 80%"}, {"frequency_cm-1": 106, "symmetry": "Bu (⊥ b)", "relative_intensity": 0, "raman_active": false, "kinetic_energy": "Pr 68%, Zr 27%"}, {"frequency_cm-1": 107, "symmetry": "Ag", "relative_intensity": null, "raman_active": true, "kinetic_energy": "Pr 94%"}, {"frequency_cm-1": 111, "symmetry": "Bg", "relative_intensity": null, "raman_active": true, "kinetic_energy": "Pr 95%"}, {"frequency_cm-1": 132, "symmetry": "Ag", "relative_intensity": null, "raman_active": true, "kinetic_energy": "Pr 94%"}, {"frequency_cm-1": 134, "symmetry": "Ag", "relative_intensity": null, "raman_active": true, "kinetic_energy": "Pr 79%, O 21%"}, {"frequency_cm-1": 145, "symmetry": "Bg", "relative_intensity": null, "raman_active": true, "kinetic_energy": "Pr 84%, O 16%"}, {"frequency_cm-1": 152, "symmetry": "Bu (⊥ b)", "relative_intensity": 21, "raman_active": false, "kinetic_energy": "O 38%, Ni 31%, Pr 17%"}, {"frequency_cm-1": 155, "symmetry": "Au (∥ b)", "relative_intensity": 0, "raman_active": false, "kinetic_energy": "Ni 39%, O 23%, Zr 19%"}, {"frequency_cm-1": 159, "symmetry": "Bu (⊥ b)", "relative_intensity": 25, "raman_active": false, "kinetic_energy": "Pr 36%, Ni 29%, O 18%"}, {"frequency_cm-1": 161, "symmetry": "Bg", "relative_intensity": null, "raman_active": true, "kinetic_energy": "Pr 93%"}, {"frequency_cm-1": 164, "symmetry": "Bu (⊥ b)", "relative_intensity": 22, "raman_active": false, "kinetic_energy": "Pr 34%, Ni 30%, O 20%"}, {"frequency_cm-1": 178, "symmetry": "Au (∥ b)", "relative_intensity": 17, "raman_active": false, "kinetic_energy": "Pr 40%, Ni 30%, Zr 16%"}, {"frequency_cm-1": 183, "symmetry": "Au (∥ b)", "relative_intensity": 1, "raman_active": false, "kinetic_energy": "Ni 54%, Zr 36%"}, {"frequency_cm-1": 206, "symmetry": "Bg", "relative_intensity": null, "raman_active": true, "kinetic_energy": "O 88%"}, {"frequency_cm-1": 210, "symmetry": "Au (∥ b)", "relative_intensity": 10, "raman_active": false, "kinetic_energy": "Ni 35%, O 33%, Zr 31%"}, {"frequency_cm-1": 227, "symmetry": "Ag", "relative_intensity": null, "raman_active": true, "kinetic_energy": "O 76%, Pr 24%"}, {"frequency_cm-1": 233, "symmetry": "Au (∥ b)", "relative_intensity": 0, "raman_active": false, "kinetic_energy": "O 55%, Ni 33%"}, {"frequency_cm-1": 235, "symmetry": "Bu (⊥ b)", "relative_intensity": 9, "raman_active": false, "kinetic_energy": "Ni 41%, Zr 37%"}, {"frequency_cm-1": 247, "symmetry": "Bu (⊥ b)", "relative_intensity": 33, "raman_active": false, "kinetic_energy": "Ni 62%, O 27%"}, {"frequency_cm-1": 255, "symmetry": "Bu (⊥ b)", "relative_intensity": 40, "raman_active": false, "kinetic_energy": "Ni 55%, O 40%"}, {"frequency_cm-1": 258, "symmetry": "Bg", "relative_intensity": null, "raman_active": true, "kinetic_energy": "O 98%"}, {"frequency_cm-1": 261, "symmetry": "Au (∥ b)", "relative_intensity": 26, "raman_active": false, "kinetic_energy": "Ni 55%, O 25%, Zr 17%"}, {"frequency_cm-1": 266, "symmetry": "Au (∥ b)", "relative_intensity": 0, "raman_active": false, "kinetic_energy": "O 53%, Zr 26%"}, {"frequency_cm-1": 275, "symmetry": "Bu (⊥ b)", "relative_intensity": 36, "raman_active": false, "kinetic_energy": "Zr 50%, O 39%"}, {"frequency_cm-1": 284, "symmetry": "Ag", "relative_intensity": null, "raman_active": true, "kinetic_energy": "O 96%"}, {"frequency_cm-1": 293, "symmetry": "Au (∥ b)", "relative_intensity": 98, "raman_active": false, "kinetic_energy": "O 55%, Zr 33%"}, {"frequency_cm-1": 300, "symmetry": "Bu (⊥ b)", "relative_intensity": 23, "raman_active": false, "kinetic_energy": "Zr 53%, O 29%"}, {"frequency_cm-1": 305, "symmetry": "Au (∥ b)", "relative_intensity": 6, "raman_active": false, "kinetic_energy": "O 65%, Zr 19%"}, {"frequency_cm-1": 309, "symmetry": "Ag", "relative_intensity": null, "raman_active": true, "kinetic_energy": "O 98%"}, {"frequency_cm-1": 313, "symmetry": "Bg", "relative_intensity": null, "raman_active": true, "kinetic_energy": "O 94%"}, {"frequency_cm-1": 317, "symmetry": "Bu (⊥ b)", "relative_intensity": 13, "raman_active": false, "kinetic_energy": "O 83%"}, {"frequency_cm-1": 338, "symmetry": "Au (∥ b)", "relative_intensity": 1, "raman_active": false, "kinetic_energy": "O 83%"}, {"frequency_cm-1": 346, "symmetry": "Bu (⊥ b)", "relative_intensity": 77, "raman_active": false, "kinetic_energy": "O 85%"}, {"frequency_cm-1": 363, "symmetry": "Ag", "relative_intensity": null, "raman_active": true, "kinetic_energy": "O 98%"}, {"frequency_cm-1": 365, "symmetry": "Bu (⊥ b)", "relative_intensity": 100, "raman_active": false, "kinetic_energy": "O 87%"}, {"frequency_cm-1": 367, "symmetry": "Bg", "relative_intensity": null, "raman_active": true, "kinetic_energy": "O 95%"}, {"frequency_cm-1": 393, "symmetry": "Au (∥ b)", "relative_intensity": 37, "raman_active": false, "kinetic_energy": "O 87%"}, {"frequency_cm-1": 416, "symmetry": "Ag", "relative_intensity": null, "raman_active": true, "kinetic_energy": "O 100%"}, {"frequency_cm-1": 426, "symmetry": "Ag", "relative_intensity": null, "raman_active": true, "kinetic_energy": "O 100%"}, {"frequency_cm-1": 429, "symmetry": "Bg", "relative_intensity": null, "raman_active": true, "kinetic_energy": "O 99%"}, {"frequency_cm-1": 449, "symmetry": "Au (∥ b)", "relative_intensity": 3, "raman_active": false, "kinetic_energy": "O 95%", "motion": "stretches Ni–O"}, {"frequency_cm-1": 453, "symmetry": "Bu (⊥ b)", "relative_intensity": 0, "raman_active": false, "kinetic_energy": "O 96%"}, {"frequency_cm-1": 473, "symmetry": "Bg", "relative_intensity": null, "raman_active": true, "kinetic_energy": "O 100%"}, {"frequency_cm-1": 485, "symmetry": "Bu (⊥ b)", "relative_intensity": 2, "raman_active": false, "kinetic_energy": "O 94%", "motion": "stretches Zr–O"}, {"frequency_cm-1": 491, "symmetry": "Ag", "relative_intensity": null, "raman_active": true, "kinetic_energy": "O 100%", "motion": "stretches Zr–O and Ni–O"}, {"frequency_cm-1": 494, "symmetry": "Au (∥ b)", "relative_intensity": 43, "raman_active": false, "kinetic_energy": "O 95%", "motion": "stretches Zr–O and Ni–O"}, {"frequency_cm-1": 500, "symmetry": "Ag", "relative_intensity": null, "raman_active": true, "kinetic_energy": "O 100%", "motion": "stretches Zr–O and Ni–O"}, {"frequency_cm-1": 502, "symmetry": "Bu (⊥ b)", "relative_intensity": 44, "raman_active": false, "kinetic_energy": "O 95%", "motion": "stretches Zr–O and Ni–O"}, {"frequency_cm-1": 503, "symmetry": "Au (∥ b)", "relative_intensity": 1, "raman_active": false, "kinetic_energy": "O 93%", "motion": "stretches Zr–O and Ni–O"}, {"frequency_cm-1": 514, "symmetry": "Bg", "relative_intensity": null, "raman_active": true, "kinetic_energy": "O 100%", "motion": "stretches Zr–O"}, {"frequency_cm-1": 521, "symmetry": "Bu (⊥ b)", "relative_intensity": 34, "raman_active": false, "kinetic_energy": "O 95%", "motion": "stretches Zr–O and Ni–O"}, {"frequency_cm-1": 532, "symmetry": "Au (∥ b)", "relative_intensity": 2, "raman_active": false, "kinetic_energy": "O 86%", "motion": "stretches Zr–O"}, {"frequency_cm-1": 613, "symmetry": "Bg", "relative_intensity": null, "raman_active": true, "kinetic_energy": "O 99%", "motion": "stretches Ni–O and Zr–O"}, {"frequency_cm-1": 672, "symmetry": "Bg", "relative_intensity": null, "raman_active": true, "kinetic_energy": "O 100%", "motion": "stretches Zr–O and Ni–O"}, {"frequency_cm-1": 684, "symmetry": "Ag", "relative_intensity": null, "raman_active": true, "kinetic_energy": "O 100%", "motion": "stretches Zr–O and Ni–O"}]}, "structure": {"cell": {"a": 5.595, "b": 5.804, "c": 9.717, "beta": 124.47}, "sites": [["Pr", "4e", 0.2329, 0.056, 0.7486], ["Ni", "2a", 0, 0, 0], ["Zr", "2d", 0.5, 0, 0.5], ["O", "4e", 0.1492, 0.2005, 0.4481], ["O", "4e", 0.2453, 0.7047, 0.4453], ["O", "4e", 0.3517, 0.0341, 0.2498]], "relaxed_in": "r²SCAN+U (U = 2.4 eV on Ni)", "starting_structure": "a calculated one from the Open Quantum Materials Database"}, "ground_state": {"method": "r²SCAN+U", "program": "our DFT code", "energy_above_hull_meV_per_atom": 8, "magnetic_order_without_4f_moments": "antiferromagnetic"}, "notes_on_the_results": {"notes": ["The field's k-mesh was a little too coarse. So HSE06's response is corrected by half of the change that PBEsol+U shows from that mesh to a converged one, since HSE06's electronic permittivity changed by about that share in our tests. Uncorrected, the mean electronic permittivity is 4.40. In our tests HSE06's electronic permittivity was 5% below the measured one in MnO, and 7 to 25% below PBEsol+U's in four oxides.", "The second strongest line, at 293 cm⁻¹, is 98% as strong as the strongest, so a small error could make them change places.", "The Born charges, as means over directions and each element's atoms, are 4.04 for Pr, 2.22 for Ni, 5.22 for Zr and −2.59 for O. A line's dipole needn't follow from the mean Born charges, since their principal values run from −3.51 to −1.87 for O."]}, "run_times": {"this_property": ["Our DFT code, r²SCAN+U finite-difference Γ-point phonons with their ground state (40 atoms, 16 k-points, spin-polarised): 85 min on 16 vCPUs (Intel Xeon).", "Our DFT code, r²SCAN+U single point with Berry-phase polarisation, 31 runs (40 atoms, 36 k-points, spin-polarised): 33 s to 6.1 min each on 16 vCPUs, summing to 50 min.", "Our DFT code, HSE06 single point (40 atoms, 9 k-points, spin-polarised): 8.2 min on 16 vCPUs (Intel Xeon).", "Our DFT code, HSE06 DFPT permittivity and Born charges with their ground state (40 atoms, 9 k-points, spin-polarised): 61 min on 32 vCPUs (Intel Xeon).", "Our DFT code, PBEsol+U single point (40 atoms, 16 k-points, spin-polarised): 2.3 min on 4 vCPUs (Intel Xeon Platinum 8488C).", "Our DFT code, PBEsol+U single point (40 atoms, 80 k-points, spin-polarised): 87 s on 16 vCPUs (Intel Xeon).", "Our DFT code, PBEsol+U single point with band energies, 2 runs (40 atoms, 80 k-points, spin-polarised): 2.1 min (bands at 20 k-points) and 2.8 min (bands at 73 k-points) on 16 vCPUs (Intel Xeon).", "Our DFT code, PBEsol+U DFPT permittivity and Born charges with their ground state (40 atoms, 9 k-points, spin-polarised): 5.4 min on 16 vCPUs (Intel Xeon).", "Our DFT code, PBEsol+U DFPT permittivity and Born charges with their ground state (40 atoms, 16 k-points, 96-point k-mesh for the field's response in a reduced basis, spin-polarised): 11 min on 32 vCPUs (Intel Xeon).", "Together these used 80 vCPU-hours."]}}